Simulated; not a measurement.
{"formula": "Na2Co2F7", "space_group": "C2/m", "property": "band gap", "method": {"name": "HSE06, without phonons or spin–orbit coupling", "program": "dft", "known_error": "In our tests on 44 magnetic insulators of 3d metals, HSE06 missed the measured gap, mostly an edge of absorption, by 0.7 eV on average, and was usually too wide."}, "notes": ["The least direct gap is taken within one spin.", "Coordinates of k are in the reciprocal axes of the conventional cell.", "The remaining notes are on the crystal's structure and ground state.", "r²SCAN+U can choose the wrong magnetic order, or give one to a crystal that really has none.", "With a U, an order of the d orbitals can distort a crystal far more than it really does."], "structure": {"cell": {"a": 12.65, "b": 7.22, "c": 7.414, "beta": 125.85}, "sites": [["Na", "2a", 0, 0, 0], ["Na", "2d", 0, 0.5, 0.5], ["Na", "4e", 0.25, 0.25, 0], ["Co", "2b", 0, 0.5, 0], ["Co", "2c", 0, 0, 0.5], ["Co", "4f", 0.25, 0.25, 0.5], ["F", "4i", 0.0892, 0, 0.8179], ["F", "4i", 0.2447, 0, 0.3866], ["F", "4i", 0.4092, 0, 0.1401], ["F", "8j", 0.1159, 0.3017, 0.174], ["F", "8j", 0.1168, 0.1996, 0.5592]], "relaxed_in": "r²SCAN+U (U = 2.3 eV on Co)", "starting_structure": "a guess, made by putting other elements into another crystal's structure, and relaxing or resizing it with learned potentials"}, "values": {"band_gap_eV": 1.55, "gap_type": "between opposite spins", "valence_top_at": "zone-boundary point k = (1, 0, 0)", "conduction_bottom_at": "zone-boundary point k = (1, 0, 0)", "least_direct_gap_eV": 2.14, "least_direct_gap_at": "zone-boundary point k = (1, 0, 0)", "sizes_of_the_largest_moments_within_atomic_spheres_μB": {"Co": 3.21, "F": 0.1}}, "ground_state": {"method": "r²SCAN+U", "program": "dft", "energy_above_hull_meV_per_atom": 9, "band_gap_eV": 0.64, "magnetic_order": "ferrimagnetic"}, "notes_on_the_results": {"notes": ["The valence top is in the majority spin, and the conduction bottom in the other.", "The remaining notes are on the crystal's structure and ground state.", "The crystal's relaxation began in space group Imma with 22 atoms in the primitive cell, and didn't keep that symmetry."]}, "run_times": {"this_property": ["HSE06 single point with band energies (22 atoms, 3×3×3 k-mesh, bands at 8 k-points, spin-polarised): 2.8 min on 16 vCPUs (Intel Xeon)."]}}